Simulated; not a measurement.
{"formula": "C4H10CaN2O5", "space_group": "P-1", "property": "relaxed structure and formation energy", "method": {"name": "r²SCAN+rVV10", "program": "dft", "known_error": "On molecular and organic crystals with hydrogen in our tests, none with a Hubbard U, it put 14 formation energies 0.1 eV per atom below their measured enthalpies, and made volumes 5% too small, on average. Its competing phases and elements may have used any of our builds. Put on one zero, their energies agreed within 0.13 meV per atom in nine of ten, but about one magnetic run in fifty ended in another state."}, "notes": ["The hull is built from a list of measured and predicted phases of these elements, in the same method. Most of those were relaxed by a learned potential and then loosely by DFT, which in a few left the potential's cell as it was.", "The formation energy leaves out zero-point energy, which matters with so much hydrogen, and in our tests those of compounds rich in N–H bonds lay 0.06 to 0.19 eV per atom below their measured enthalpies.", "An organic compound can lie far above the hull and still keep, since its bonds change only over high barriers.", "The groups are judged by their atoms' distances, and leave out bonds to metals.", "A label such as C1 counts that element's sites, in the structure's order.", "The formation energy is relative to fcc Ca, graphite, O₂ molecules, N₂ molecules and H₂ molecules.", "Our list of phases has no other structure of this formula, so none was compared.", "The gap in r²SCAN+rVV10 is typically 20 to 30% too narrow, by our tests."], "structure": {"cell": {"a": 6.417, "b": 7.662, "c": 8.013, "alpha": 79.03, "beta": 80.83, "gamma": 72.04}, "sites": [["Ca", "2i", 0.1861, 0.1227, 0.0542], ["C", "2i", 0.015, 0.815, 0.3429], ["C", "2i", 0.2055, 0.8171, 0.4339], ["C", "2i", 0.3928, 0.7367, 0.8728], ["C", "2i", 0.4149, 0.3907, 0.225], ["O", "2i", -0.0034, 0.1083, 0.8104], ["O", "2i", 0.1173, 0.2693, 0.5716], ["O", "2i", 0.208, 0.7055, 0.8827], ["O", "2i", 0.2614, 0.3533, 0.8231], ["O", "2i", 0.4274, 0.8649, 0.9315], ["N", "2i", 0.1971, 0.3823, 0.2026], ["N", "2i", 0.3203, 0.951, 0.3446], ["H", "2i", 0.1195, 0.5019, 0.1305], ["H", "2i", 0.1084, 0.3767, 0.3199], ["H", "2i", 0.1426, 0.839, 0.5657], ["H", "2i", 0.2089, 0.343, 0.7166], ["H", "2i", 0.24, 0.4845, 0.8299], ["H", "2i", 0.3159, 0.6751, 0.4431], ["H", "2i", 0.3104, 0.0477, 0.4187], ["H", "2i", 0.4302, 0.5317, 0.1921], ["H", "2i", 0.4426, 0.3471, 0.3601], ["H", "2i", 0.4817, 0.8878, 0.3123]], "relaxed_in": "r²SCAN+rVV10", "before_relaxation": {"source": "a measured one from the Crystallography Open Database", "space_group": "P-1", "cell": {"a": 6.436, "b": 7.9, "c": 8.21, "alpha": 80.21, "beta": 81.8, "gamma": 73.57}, "sites": [["Ca", "2i", 0.1875, 0.1191, 0.057], ["C", "2i", 0.0038, 0.8225, 0.331], ["C", "2i", 0.1983, 0.8157, 0.4206], ["C", "2i", 0.3852, 0.748, 0.8718], ["C", "2i", 0.4323, 0.3703, 0.2311], ["O", "2i", 0.0051, 0.1008, 0.8155], ["O", "2i", 0.1331, 0.2538, 0.5898], ["O", "2i", 0.2024, 0.7158, 0.8838], ["O", "2i", 0.2356, 0.3643, 0.8472], ["O", "2i", 0.4275, 0.868, 0.9338], ["N", "2i", 0.2134, 0.3607, 0.2184], ["N", "2i", 0.3201, 0.9413, 0.3387], ["H", "2i", 0.1369, 0.4693, 0.1683], ["H", "2i", 0.1463, 0.342, 0.3241], ["H", "2i", 0.1463, 0.8416, 0.5355], ["H", "2i", 0.202, 0.347, 0.748], ["H", "2i", 0.236, 0.463, 0.842], ["H", "2i", 0.2968, 0.6936, 0.4274], ["H", "2i", 0.313, 0.0214, 0.4099], ["H", "2i", 0.4381, 0.4954, 0.1972], ["H", "2i", 0.4611, 0.338, 0.3492], ["H", "2i", 0.4639, 0.8799, 0.3199]]}}, "values": {"formation_energy_eV_per_atom": -0.908, "energy_above_hull_meV_per_atom": 86, "cohesive_energy_eV_per_atom": 4.56, "band_gap_eV": 5.02, "gap_is_direct": false, "least_direct_gap_eV": 5.1, "density_g_per_cm3": 1.87, "volume_Å3_per_atom": 8.31, "magnetic_order": "none", "covalent_groups_of_non_metals_per_formula_unit": {"C2H4NO2": 2, "H2O": 1}, "dimensions_of_bonding": 1, "is_polar": false, "nearest_neighbours_Å": {"O–H": 0.98, "N–H": 1.01, "C–H": 1.09, "C–O": 1.26, "Ca–O": 2.37}, "neighbours": {"Ca": "6 O at 2.37 to 2.53 Å and 2 N at 2.53 and 2.58 Å [CaO₆N₂ triangular dodecahedron]", "C1 and C3": "2 O at 1.26 to 1.27 Å (125 to 126° apart) and 1 C at 1.52 to 1.53 Å", "C2 and C4": "2 H at 1.09 to 1.10 Å (105 to 106° apart), 1 N at 1.46 Å and 1 C at 1.52 to 1.53 Å (N–C–C 113 to 115°)", "O1 and O5": "1 C at 1.26 Å and 2 Ca at 2.37 to 2.53 Å", "O2": "1 C at 1.26 Å", "O3": "1 C at 1.27 Å and 1 Ca at 2.49 Å", "O4": "2 H at 0.98 and 0.99 Å (110° apart) and 1 Ca at 2.40 Å", "N1 and N2": "2 H at 1.01 to 1.02 Å (107 to 108° apart), 1 C at 1.46 Å and 1 Ca at 2.53 to 2.58 Å", "H1 and H10": "1 N at 1.01 Å, facing 1 O at 2.35 to 2.37 Å (N–H···O 123 to 146°)", "H2 and H7": "1 N at 1.02 Å, facing 1 O at 2.03 to 2.22 Å (N–H···O 145 to 152°)", "H3, H6, H8 and H9": "1 C at 1.09 to 1.10 Å", "H4": "1 O at 0.99 Å, facing 1 O at 1.64 Å (O–H···O 164°)", "H5": "1 O at 0.98 Å, facing 1 O at 1.77 Å (O–H···O 169°)"}, "shortest_distances_of_other_pairs_Å": {"Ca–Ca": 3.75}, "lowest_mixture_of_other_formulas": [{"formula": "NH3·H2O", "space_group": "Pbca", "share_of_atoms": 0.636, "formation_energy_eV_per_atom": -0.675}, {"formula": "CaCO3", "space_group": "Pnma", "share_of_atoms": 0.227, "formation_energy_eV_per_atom": -2.484, "structure_is_from": "the Materials Project"}, {"formula": "C", "share_of_atoms": 0.136}], "energy_above_that_mixture_meV_per_atom": 86}, "measured": ["Measured at an unlisted temperature: a = 6.436 Å, b = 7.900 Å, c = 8.210 Å, α = 80.21°, β = 81.80° and γ = 73.57° (Inorganic Chemistry, 2007; COD 4307300). The relaxed volume is 6.8% smaller. In the measured cell, the relaxed fractional coordinates put every atom but H within 0.25 Å of its measured place, and every H within 0.38 Å. A measured place of H is often rough, above all where it was found with X-rays, which hardly see H and put it too near the atom that it is bonded to.", "Measured: volume 8.92 Å³/atom (296 K, diffraction)."], "notes_on_the_results": {"notes": ["DFT reaches this structure both by itself and after a learned potential has taken the relaxation's first steps. No distortion of lower symmetry was looked for, except any that an order of spins or orbitals brings, so the crystal may be unstable against one.", "Its volume ends 7% smaller than in the measured structure from which it began. The calculation leaves out thermal and zero-point expansion.", "Through its 6 O and 2 N, Ca shares edges with 2 Ca. That count leaves out C.", "The strongest bonds, judged by their lengths, form chains, and the shortest contact between those is O–H at 1.77 Å. Between atoms other than H it is O–O at 2.74 Å.", "The relaxed crystal is itself among the listed phases, and the Materials Project or the COD lists a sample in its space group.", "No moments survive from a start with parallel spins.", "The band gap is indirect, from the zone-boundary point k = (0.5, 0, 0) to the zone-boundary point k = (0.5, 0, 0.5). The least direct gap lies at a point near k = (−0.42, 0.1, 0.24). Here k is in the reciprocal axes of the conventional cell."]}, "run_times": {"relaxation_and_ground_state": ["The learned potential PET-MAD, first guess at the structure, which DFT may not use (44 atoms): 17 s on 4 vCPUs (AMD EPYC).", "r²SCAN+rVV10 single point, 2 runs (44 atoms, 30 k-points, spin-polarised): 9 to 11 s each on 16 vCPUs (AMD EPYC).", "r²SCAN+rVV10 relaxation, 4 runs (44 atoms): from 13 s (18 k-points, 9 steps) to 29 s (30 k-points, 13 steps) on 16 vCPUs (AMD EPYC), summing to 76 s.", "r²SCAN+rVV10 single point with band energies, 3 runs (44 atoms, 36 k-points): from 8 s (bands at 30 k-points) to 21 s (bands at 130 k-points) on 16 vCPUs (AMD EPYC), summing to 43 s.", "Together these used 38 vCPU-minutes."]}}